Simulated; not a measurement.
{"formula": "Ba2ZnCl6", "space_group": "P2_1/c", "property": "Bader charges", "method": {"name": "r²SCAN+rVV10, with Bader's analysis of the density", "program": "our DFT code", "known_error": "In our tests on over 100 crystals, our DFT code's and VASP's mean charges of an element differed by 0.01 e in the median, and by about 0.3 e at most, in perchlorates, where our DFT code's match a calculation with all the electrons."}, "notes": ["A Bader charge is not an oxidation state: in a salt it's usually smaller, and in an alloy it also counts how the atoms share the space.", "Our own script averages the atoms' charges, and gives any maximum of the density on a bond between two like atoms of a non-metal or metalloid to those atoms.", "The remaining notes are on the crystal's structure and ground state.", "The gap of a halide in r²SCAN+rVV10 is typically 25 to 35% too narrow, by our tests."], "values": {"mean_charges_e": {"Ba": 1.62, "Zn": 1.21, "Cl": -0.74}, "mean_basin_volumes_Å3": {"Ba": 25.7, "Zn": 10.3, "Cl": 30.1}}, "structure": {"cell": {"a": 6.558, "b": 7.78, "c": 11.414, "beta": 123.45}, "sites": [["Ba", "4e", 0.2849, 0.0992, 0.742], ["Zn", "2a", 0, 0, 0], ["Cl", "4e", 0.1663, 0.0147, 0.2466], ["Cl", "4e", 0.2115, 0.71, 0.044], ["Cl", "4e", 0.3546, 0.1656, 0.0402]], "relaxed_in": "r²SCAN+rVV10", "starting_structure": "a calculated one from the Alexandria database"}, "ground_state": {"method": "r²SCAN+rVV10", "program": "our DFT code", "energy_above_hull_meV_per_atom": 14, "magnetic_order": "none"}, "run_times": {"this_property": ["Our DFT code, r²SCAN+rVV10 single point with Bader charges (18 atoms, 80 k-points): 12 s on 16 vCPUs (AMD EPYC)."]}}